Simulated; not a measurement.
{"formula": "V5Ru2Rh", "space_group": "I4/mmm", "property": "Mössbauer parameters", "of": {"nucleus": "99Ru"}, "method": {"name": "r²SCAN", "program": "dft", "known_error": "In our tests its isomer shifts missed 11 measured ones by 0.06 mm/s on average, of a range of 1.9."}, "notes": ["The parameters are for atoms at rest. Velocities are for the γ ray of 89.4 keV. The coupling is eQVzz, for the excited level's tabulated quadrupole moment Q of +231 mb (Stone, IAEA, INDC(NDS)-0833, 2021).", "The hyperfine field rests on the calculated magnetic order, leaves out its orbital and dipolar parts, which can be as large, and isn't given as a value. In our tests on two oxides, with parallel spins, it was 0.9 and 2.9 times the measured one.", "The isomer shift is against Ru metal, from the density at the nucleus by a straight line that is fitted to the measured shifts of 11 sites. Four of those are complex ions, which we calculated in salts of our own choice. We haven't compared this nucleus's calculated couplings with measured ones.", "The gradients are those of the magnetic state, whose order, uneven filling of the orbitals or slight distortion can give a site a gradient or an asymmetry that the structure's symmetry forbids.", "The remaining notes are on the crystal's structure and ground state.", "r²SCAN can give a metal moments that are too large, or that the real one lacks, and can choose the wrong order."], "structure": {"cell": {"a": 5.981, "c": 6.009}, "sites": [["V", "2a", 0, 0, 0], ["V", "8f", 0.25, 0.25, 0.25], ["Ru", "4c", 0, 0.5, 0], ["Rh", "2b", 0, 0, 0.5]], "relaxed_in": "r²SCAN", "starting_structure": "a calculated one from the Alexandria database"}, "values": {"sites": {"Ru": {"isomer_shift_mm_per_s": 0.15, "quadrupole_coupling_mm_per_s": -0.68, "Vzz_1e21_V_per_m2": -8.73, "asymmetry": 0.45, "Vzz_axis": "at right angles to c", "contact_hyperfine_field_T": null}}}, "ground_state": {"method": "r²SCAN", "program": "dft", "energy_above_hull_meV_per_atom": 50, "magnetic_order": "ferrimagnetic"}, "notes_on_the_results": {"notes": ["At Ru the calculation gives a contact hyperfine field of +1.6 T, counted as positive along the crystal's net spin moment.", "By Löwdin's projections, Ru's d orbitals hold 7.35 electrons, and dxy + dx²−y² − (dxz + dyz)/2 − dz² is −0.08, with z along the axis of Vzz. These counts move charge from anions to cations, so they compare only between sites with like neighbours, and to about 0.03 electron. A positive imbalance makes Vzz more positive, but uneven p orbitals, which aren't counted, often outweigh it."]}, "run_times": {"this_property": ["r²SCAN single point with electric field gradients, 2 runs (8 atoms, spin-polarised): 33 s (12×12×12 k-mesh) and 57 s (16×16×16 k-mesh) on 16 vCPUs (AMD EPYC).", "r²SCAN single point (8 atoms, 864 k-points, spin-polarised): 75 s on 4 vCPUs (AMD EPYC).", "Together these used 29 vCPU-minutes."]}}